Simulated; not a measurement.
{"formula": "Ca4Bi2O", "space_group": "I4/mmm", "property": "point defect", "of": {"defect": "V on Ca's site", "site": ["Ca", "4c", 0, 0.5, 0]}, "method": {"name": "r²SCAN+rVV10 supercell at one k-point, searched from several starting structures in PBEsol, corrected for its size, and set against HSE06's band edges", "program": "VASP 6.6.1, with our DFT code for the band edges and the permittivity, and pydefect 0.10.1 for the correction", "known_error": "Twenty-nine levels of Ti to Cu, nearly all in tetrahedral semiconductors, were 0.2 eV from measured ones on average, but both in gaps of over 3.5 eV were 0.8 too high; formation energies were 0.5 eV off for Schottky and Frenkel pairs, nearly all in halides, and a like calculation of neutral oxygen vacancies was 0.8 eV off."}, "notes": ["Charges from +3 to −3 were calculated, in a supercell of 49 atoms whose images lie 10.5 Å apart. There, at one mean-value k-point, away from Γ, VASP relaxed 31 defect structures with PBEsol, and then, with r²SCAN+rVV10, the best at each charge that the defect held. A relaxation stops, often at its first step in the second functional, once it is predicted to gain under 4 meV more in the first or 8 meV in the second, and that gain is counted. One that runs out of steps may have up to 50 meV left. The size correction (after Kumagai and Oba) uses a static permittivity of 18 to 44 by axis. Of two sites it is on the one that is lowest at a charge of +3, by 1.18 eV in PBEsol. Its other charges were started only there, and on another site its levels may differ.", "Where V has a partly filled d or f shell, its levels are less sure, since r²SCAN misplaces such a shell.", "O₂ is taken as no richer than at 1000 K and 1 bar, and all else is at 0 K.", "The remaining notes are on the crystal's structure and ground state.", "Without spin–orbit coupling, the gap in r²SCAN+rVV10 of a compound of Pb, Bi or Po can be far wider than the real one, as it is in PbTe and Bi₂Te₃.", "With spin–orbit coupling a gap in r²SCAN+rVV10 is usually too narrow, so it needn't be nearer the real one than the gap without."], "caution": "Some of these results are doubtful; see the notes after them.", "values": {"host_band_gap_eV": 1.43, "stable_charges": [0], "transition_levels": [], "formation_energy_with_fermi_level_at_valence_band_top_eV": {"+1": 0.42, "0": 0.34, "-1": 1.87}, "formation_energy_with_fermi_level_in_mid_gap_eV": 0.34, "growth_for_these_energies": {"favours_the_defect": "most", "chemical_potentials_from_elements_at_0_K_eV": {"V": -0.07, "Ca": -1.91}, "in_equilibrium_with": ["solid CaO from the Materials Project", "solid CaBi₂ from the Materials Project", "solid V₂Bi from our own calculations"]}, "unpaired_electrons": {"0": 3}}, "structure": {"cell": {"a": 4.715, "c": 16.432}, "sites": [["Ca", "4c", 0, 0.5, 0], ["Ca", "4e", 0, 0, 0.1632], ["Bi", "4e", 0, 0, 0.3594], ["O", "2a", 0, 0, 0]], "relaxed_in": "r²SCAN+rVV10", "starting_structure": "a calculated one from the Materials Project"}, "ground_state": {"method": "r²SCAN+rVV10", "program": "our DFT code", "energy_above_hull_meV_per_atom": 0, "magnetic_order": "none"}, "notes_on_the_results": {"notes": ["Aligned by the mean electrostatic potential, HSE06's valence-band top lies 0.15 eV below r²SCAN+rVV10's, and its conduction-band bottom 0.16 eV above r²SCAN+rVV10's, whose gap is 1.11 eV with the supercell's settings. These values leave out spin–orbit coupling, which narrows the ground state's gap by 0.52 eV. Unless it is said below, a deep level stays put while those edges move, so its depth changes by that edge's shift.", "The defect is neutral at every Fermi level, with no level in the gap. No positive state was found to be stable in the gap (though the crossing (+1/0) lies only 0.09 eV inside the valence band). No negative state was found to be stable in the gap (though the crossing (0/−1) lies only 0.10 eV inside the conduction band).", "At a charge of 0, with three unpaired electrons and 94% of the atoms' spin on one V, it has 2 O at 2.26 Å and 4 Bi at 3.24 Å, where Ca had 2 O at 2.36 Å and 4 Bi at 3.30 Å.", "With the Fermi level at the valence-band top, the formation energy is 1.83 eV at a charge of +3. By these runs that charge is never stable, and in a larger cell the defect may not keep it.", "Places off the site weren't searched at a charge of +3, and so small an ion may lie lower at one. Only the nearest neighbours are listed, so longer bonds may be left out."]}, "run_times": {"this_property": ["Our DFT code, r²SCAN single point, 2 runs (7 atoms): 5 s (75 k-points) and 6 s (243 k-points) on 4 vCPUs (AMD EPYC).", "Our DFT code, r²SCAN single point with band energies, 4 runs (7 atoms): from 5 s (75 k-points, bands at 12 k-points) to 8 s (75 k-points, bands at 39 k-points) on 4 vCPUs (AMD EPYC), summing to 25 s.", "Our DFT code, HSE06 single point with band energies (7 atoms, 147 k-points, bands at 3 k-points): 61 s on 16 vCPUs (AMD EPYC).", "Our DFT code, r²SCAN DFPT Γ-point phonons, permittivity and Born charges with their ground state (7 atoms, 147 k-points, 1,176-point k-mesh for the density and further k-points of its own for the field's response): 82 s on 16 vCPUs (AMD EPYC).", "Our DFT code, r²SCAN DFPT Γ-point phonons with their ground state (7 atoms, 512 k-points): 41 s on 16 vCPUs (AMD EPYC).", "pydefect, finite-size charge corrections, 32 runs: 2 to 4 s each on 4 vCPUs, summing to 86 s.", "Its runs, timed or not, include those on the perfect crystal, and any on an element, but not those behind its hull of competing phases."]}}